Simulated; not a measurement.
{"series": "Permittivity and gap: rutile TiO₂ with 1 M for Ti in 8 formula units, as a (001) film at 0% biaxial strain", "what_changes": "M", "about": "These values are gathered from the members' own records, and the series may have further members that aren't given here. A pair of members is compared in the methods that have both. The methods disagree on it if two put it in opposite orders, each by more than any stated margin, and it's otherwise too close to tell if one is within that margin. Signs are counted likewise. A percentage is null where the mean size is within the margin. Agreement between methods doesn't show that they're right.", "quantities": [{"quantity": "1000 over the static permittivity normal to the film", "methods_and_checks": ["DFT in VASP at 0 K, in small ordered cells, from structures that the learned potential PET-MAD proposed. Each functional has its own relaxations. A ferroelectric cell's permittivity is that of one frozen domain. So a dopant or strain that makes it more polar can lower it here, and yet raise it at room temperature, by bringing the Curie point nearer. No such permittivity has a check against measurements. Of the checks against measurements that bear on such cells, r²SCAN+rVV10 passed 1 and missed 4, as the members' records say. It missed the check of changes with doping and alloying. A doped cell is one arrangement in one shape of cell, either of which can decide the sign of a change. Undoped rutile TiO₂ is much too soft here. Its permittivity in r²SCAN+rVV10 is about 270 along a and 440 along c, against a measured 90 and 167 at room temperature, and 115 and 251 at 4 K (Samara and Peercy). So it probably turns polar too readily with strain or dopants. In PBEsol even the stress-free crystal distorts, by its vibration at (½, ½, ¼), which the real one doesn't."], "agreement": {"margin": 0.3, "all methods": {"on_each_pair's_order": {"agree": 8, "disagree": 0, "too_close_to_tell": 2}}, "PBEsol against r²SCAN+rVV10": {"on_each_pair's_order": {"agree": 8, "disagree": 0, "too_close_to_tell": 2}, "mean_difference": -1.28, "mean_absolute_difference_as_percent_of_the_mean_size": 23.0}}}, {"quantity": "1000 over the mean static permittivity", "methods_and_checks": ["DFT in VASP at 0 K, in small ordered cells, from structures that the learned potential PET-MAD proposed. Each functional has its own relaxations. A ferroelectric cell's permittivity is that of one frozen domain. So a dopant or strain that makes it more polar can lower it here, and yet raise it at room temperature, by bringing the Curie point nearer. No such permittivity has a check against measurements. Of the checks against measurements that bear on such cells, r²SCAN+rVV10 passed 1 and missed 4, as the members' records say. It missed the check of changes with doping and alloying. A doped cell is one arrangement in one shape of cell, either of which can decide the sign of a change. Undoped rutile TiO₂ is much too soft here. Its permittivity in r²SCAN+rVV10 is about 270 along a and 440 along c, against a measured 90 and 167 at room temperature, and 115 and 251 at 4 K (Samara and Peercy). So it probably turns polar too readily with strain or dopants. In PBEsol even the stress-free crystal distorts, by its vibration at (½, ½, ¼), which the real one doesn't."], "agreement": {"margin": 0.3, "all methods": {"on_each_pair's_order": {"agree": 9, "disagree": 0, "too_close_to_tell": 1}}, "PBEsol against r²SCAN+rVV10": {"on_each_pair's_order": {"agree": 9, "disagree": 0, "too_close_to_tell": 1}, "mean_difference": -0.92, "mean_absolute_difference_as_percent_of_the_mean_size": 14.4}}}, {"quantity": "the permittivity between fields of ±1 MV/cm normal to the film", "methods_and_checks": ["DFT in VASP at 0 K, in small ordered cells, from structures that the learned potential PET-MAD proposed. Each functional has its own relaxations. Of the checks against measurements that bear on such cells, r²SCAN+rVV10 passed none and missed 1, as the members' records say. A doped cell is one arrangement in one shape of cell, either of which can decide the sign of a change."], "agreement": {"margin": 6.1, "all methods": {"on_each_pair's_order": {"agree": 9, "disagree": 0, "too_close_to_tell": 1}}, "PBEsol against r²SCAN+rVV10": {"on_each_pair's_order": {"agree": 9, "disagree": 0, "too_close_to_tell": 1}, "mean_difference": 32.0, "mean_absolute_difference_as_percent_of_the_mean_size": 18.5}}}, {"quantity": "the gap, in eV", "methods_and_checks": ["DFT in VASP at 0 K, in small ordered cells, from structures that the learned potential PET-MAD proposed. Each functional has its own relaxations, but for the hybrids and any G₀W₀, which are on the r²SCAN+rVV10 structures. Of the checks against measurements that bear on such cells, HSE06 passed 1 and missed none, as the members' records say. A doped cell is one arrangement in one shape of cell, either of which can decide the sign of a change."], "agreement": {"margin": 0.02, "all methods": {"on_each_pair's_order": {"agree": 6, "disagree": 0, "too_close_to_tell": 4}}, "PBEsol against r²SCAN+rVV10": {"on_each_pair's_order": {"agree": 8, "disagree": 0, "too_close_to_tell": 2}, "mean_difference": -0.358, "mean_absolute_difference_as_percent_of_the_mean_size": 15.7}, "HSE06 against r²SCAN+rVV10": {"on_each_pair's_order": {"agree": 6, "disagree": 0, "too_close_to_tell": 4}, "mean_difference": 1.21, "mean_absolute_difference_as_percent_of_the_mean_size": 53.2}, "dielectric-dependent hybrid against r²SCAN+rVV10": {"on_each_pair's_order": {"agree": 6, "disagree": 0, "too_close_to_tell": 4}, "mean_difference": 0.904, "mean_absolute_difference_as_percent_of_the_mean_size": 39.6}}}]}